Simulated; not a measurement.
{"formula": "GdBiO3", "space_group": "Cm", "property": "surface energy and band edges", "of": {"face": "(2 0 -1)", "terminations": ["4 O, with Bi at 0.65 Å beneath it as cut", "O, with O at 0.30 Å and 2 Gd at 0.73 Å beneath it as cut"]}, "method": {"name": "r²SCAN on a slab", "program": "dft"}, "notes": ["The cut breaks 7.3 Gd–O (2.33 to 2.42 Å) and 3.6 Bi–O (2.15 to 2.18 Å) bonds per nm², for the two new faces together.", "The slab's two sides differ, so its energy and stress are their means, and any pair of numbers is in the order of the terminations.", "The slab is bare and stoichiometric. A learned potential (PET-OMat, with Tb for Gd) chose its cut.", "The values leave out spin–orbit coupling.", "The remaining notes are on the crystal's structure and ground state.", "With spin–orbit coupling a gap in r²SCAN is usually too narrow, so it needn't be nearer the real one than the gap without.", "r²SCAN can choose the wrong magnetic order, or give one to a crystal that really has none."], "caution": "Some of these results are doubtful; see the notes after them.", "values": {"mean_surface_energy_J_per_m2": null, "ionisation_energy_eV": null, "electron_affinity_eV": null}, "structure": {"cell": {"a": 8.934, "b": 8.694, "c": 4.452, "beta": 89.48}, "sites": [["Gd", "4b", 0, 0.2441, 0], ["Bi", "2a", 0.1872, 0, 0.5162], ["Bi", "2a", 0.7133, 0, 0.64], ["O", "2a", 0.1074, 0, 0.9812], ["O", "2a", 0.4974, 0, 0.856], ["O", "4b", 0.0345, 0.1859, 0.4924], ["O", "4b", 0.2593, 0.3202, 0.9395]], "relaxed_in": "r²SCAN", "starting_structure": "a calculated one from the Alexandria database", "slab": {"atoms": 120, "thickness_A": 18.8, "surface_cell": {"a": 8.69, "b": 12.67, "gamma": 90.0}}}, "ground_state": {"method": "r²SCAN", "program": "dft", "energy_above_hull_meV_per_atom": 72, "magnetic_order": "antiferromagnetic"}, "notes_on_the_results": {"notes": ["As cut, the slab has an electric field inside, from a polar cut or from charge that passes between its sides, and it wasn't relaxed. Another termination of this face needn't have one. Such a field tilts a slab's levels, and makes its energy depend on its thickness. So its figures are unreliable, and none is given as a value.", "The remaining notes are on the crystal's structure and ground state.", "Without spin–orbit coupling, a wide gap in r²SCAN of an oxide of Bi is typically within about 10% of the measured edge of absorption."], "on_the_method": {"known_error": "None applies, since it gives no value."}}, "run_times": {"this_property": ["The learned potential PET-OMat, first guess at the structure, which DFT may not use (20 atoms): 10 s on 4 vCPUs (AMD EPYC).", "The learned potential PET-OMat, screening and relaxations of candidate slabs, 6 runs (at most 96 atoms): from 1.7 min to 8.1 min (both of those: 1 face) on 16 vCPUs (AMD EPYC), summing to 25 min.", "r²SCAN single point, 22 runs (spin-polarised): from 12 s (20 atoms, 48 k-points) to 50 min (60 atoms, 81 k-points, cell with vacuum) on 16 vCPUs (AMD EPYC), summing to 1.9 h.", "r²SCAN single point, 2 runs (120 atoms, 28 k-points, spin-polarised, cell with vacuum): 7.2 to 27 min each on 32 vCPUs (Intel Xeon).", "r²SCAN relaxation in a fixed cell, 2 runs (4 k-points, spin-polarised, cell with vacuum): 2.2 min (60 atoms, 7 steps) and 2.5 min (100 atoms, 6 steps) on 16 vCPUs (AMD EPYC).", "r²SCAN single point with band energies (100 atoms, 9 k-points, bands at 20 k-points, spin-polarised, cell with vacuum): 7.5 min on 16 vCPUs (AMD EPYC).", "r²SCAN single point with band energies, 2 runs (20 atoms, bands at 1 k-point, spin-polarised): 18 s (18 k-points) and 26 s (30 k-points) on 4 vCPUs (AMD EPYC).", "HSE06 single point with band energies (20 atoms, 18 k-points, bands at 4 k-points, spin-polarised): 87 s on 16 vCPUs (AMD EPYC).", "HSE06 single point (60 atoms, 4 k-points, spin-polarised, cell with vacuum): 4.2 min on 16 vCPUs (AMD EPYC).", "Together these used 60 vCPU-hours.", "These runs were for 7 cuts of its faces together."]}}